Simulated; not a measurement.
{"property": "capture of carriers at a defect's level", "host": "bixbyite In₂O₃", "formula": "In2O3", "space_group": "Ia-3", "defect": "Mg on a site of In", "symbol": "Mg_In", "level": "(0/-1)", "lies_on": "site 2 of In's 2 kinds (6 O at a mean 2.19 Å in the crystal)", "series": ["Capture at the levels of Mg_In in bixbyite In₂O₃", "Capture at the (0/-1) level of Mg_In in bixbyite In₂O₃, alone and with a neighbouring defect", "Capture at the (0/-1) level of defects on a site of In in bixbyite In₂O₃", "Capture at the (0/-1) level of Mg on a cation's site, in several hosts"], "method": "Every value is calculated by DFT, and not measured, in our plane-wave PAW DFT code. Each is under its method's name: the screened hybrid HSE06; DD-r²SCAN, which is r²SCAN with a share of 1/ε∞ = 0.232 of unscreened exact exchange; the middle-range hybrid HISS; or plain r²SCAN, whose gap is too narrow. The cell has 160 sites, on r²SCAN's lattice, with one mean-value k-point and smooth cutoffs centred on 510 eV (HSE06 and HISS) and 540 eV (DD-r²SCAN and r²SCAN). Each charge's start came from a search of many sites, shapes and spins in r²SCAN and HSE06, on an earlier build. HSE06 relaxed those starts. To find two states that a downhill path joins, one charge's structure is then given the other charge and relaxed. Each method relaxed both states at those spins, and followed each along the line through the minima, with closed shells kept unpolarised. Lower electronic states were searched for at both minima's structures, and not at the other points. The points take a looser SCF tolerance than the default, which moved a test's energy by under 0.2 meV. Where the carrier leaves its orbital on the defect, the difference of the two curves is extended as a straight line. Levels have Kumagai and Oba's correction (Phys. Rev. B 89, 195205), and count from that method's own band edges. The ions beyond the cell are added, as a second vibration that a point charge displaces, to the relaxation energies, Huang–Rhys factors, light, barriers and cross-sections. Cross-sections follow Alkauskas, Yan and Van de Walle (Phys. Rev. B 90, 075202), on each method's anharmonic curves. All take HSE06's electron–phonon coupling with the bands within 26 meV of the edge, uncorrected for the cell's charge, and a point charge's Sommerfeld factor at HSE06's harmonic mean mass. That analysis is by our own code. There is no spin–orbit coupling, dispersion term, vibrational entropy or narrowing of the gap by vibrations.", "lab_check": {"result": "This kind missed most of the marks that were set before it was compared with measurements. Only its levels passed. The figures are HSE06's, mostly for Si, Ge and GaN, and no gate oxide or silicon nitride was checked.", "levels": "Passed in HSE06 and DD-r²SCAN, and missed in the other two. 55 of 57 were found, and missed by 0.13 eV on average (10% of the gap), and by up to 0.67. DD-r²SCAN's missed by 0.13, HISS's by 0.18 and r²SCAN's by 0.28. Differences within a host missed by 0.14 eV, which is 90% of their mean size, though those over 0.2 eV had the right sign in 93% of pairs. The only three in oxides (Ga₂O₃ and ZnO) were all about 0.4 eV too shallow (34 to 71% of their depth). HSE06's gaps of GaN and AlN are 8% too narrow, and the other hybrids' 5 to 16% too wide. Oxides' gaps may be further off.", "relaxation_energies": "Missed. 20 were too large by 0.17 eV on average (53% of the measured mean), as an offset and not a factor, and the other hybrids' were larger still. In GaN about 0.07 eV of that comes from how the measured ones are defined. Changes within a host were good to 28%, and those over 0.1 eV had the right sign in 96% of pairs. Ten phonon energies were 37% too low, largely as they leave out the ions beyond the cell.", "light": "Missed. All 16 energies were too low, by 0.45 eV on average (17%; DD-r²SCAN's missed by 12% and HISS's by 11%) and by up to 1.3 in ZnO, though changes over 0.2 eV within a host all had the right sign. Ten widths in GaN were within 11% on average, but their order was unreliable.", "cross_sections": "Missed badly. 30 of 44 got a value. The 16 that release under three times their relaxation energy were off by a median factor of 10, and by up to 10⁵. The other 14 were off by a median factor of about 6,000, and by up to 10¹⁰ or more, nearly all too low, as were all 7 at attractive centres.", "barriers": "Missed. The cross-sections' own had a value for only 11, which missed by 0.02 eV on average, or as much as their size. Of the 16 classical barriers on the curves, 8 were under 0.1 eV, and the rest were 0.12 to 2.3 eV. So a high barrier or a small cross-section here doesn't show that the real capture is slow."}, "known_error": "A random sample, of 69 levels of 25 defects, was repeated in HSE06 in a cell about twice as large, at one k-point. In gaps over 2 eV the levels moved by 0.3% of the gap on average, the relaxation energies by 1.5% of their mean and the barriers by 5% of theirs. In narrower gaps those were 1.3%, 7% and 27%, the last mostly in a few cases. Cross-sections typically moved under twofold, but at worst by over 10⁵ (in Ge). By the later, fuller set of those repeats, about one in nine distances between the minima, and one in seven Huang–Rhys factors, moved by 10% or more. Searching 26 crossings in all coordinates changed their barriers by about 20% of their mean, and lowered 5 by over 0.1 eV. In a small cell, VASP's HSE06 repeated 172 sums of the two relaxation energies to 0.3% of their mean in the wider gaps, and to 0.5% in the narrower. In one more it ended in another electronic state, and was 55% higher. A barrier that rests on an extended curve is rough. Searching 61 defects again, with three times the random moves, found a lower state at 7 of their 183 stable charges (4%).", "definitions": "Q is the mass-weighted distance along the straight line from the higher charge's minimum (x = 0) to the lower's (x = 1). A charge's relaxation energy is its energy at the other's structure above its own minimum. Its phonon energy is from the cell's curvature along Q about that minimum, and its Huang–Rhys factor counts the phonons in its relaxation. A barrier on the curves is the least classical energy at which the two states meet, with the carrier at its band's edge. Tunnelling or a crossing off the line can make a real activation energy far lower, and a repulsive centre's field adds to it. Marcus's is (released − λ)²/4λ, for the mean relaxation energy λ, where the two are within twofold. A capture is inverted if it releases more than the final charge's relaxation energy. Light's energies are vertical ones, between the level and that band's edge. They're given where they lie in the gap and both charges keep the carrier on the defect, and don't show that it glows. A width is at half height, for a Gaussian. It takes one vibration along the line for all those in the cell, and so is narrower than they would give wherever soft and stiff ones both take part. A cross-section is for direct capture by many phonons alone, into one final structure, and is the coefficient over √(3kT/m), with the density-of-states mass. It leaves out capture through excited or hydrogen-like states, other vibrations, Auger capture and light, so a real one can be far larger. The carrier is taken to be in its band, though many oxides trap holes by themselves. A host's atom between the sites, with an empty site beside it, has sometimes just swung aside by about 1 Å, with its bonds whole. A small v is a vacancy.", "notes_with_values_in_HSE06_unless_they_name_another_method": ["In this host HSE06 traps a hole with no defect, about 0.12 eV from its band's edge. So a defect binds one only by as much as its level is deeper than that.", "Some of these results are doubtful; see the notes after them."], "band_gap_eV": {"HSE06": 2.6, "DD-r²SCAN": 3.52, "HISS": 3.55, "r²SCAN": 1.67}, "level_above_valence_band_eV": {"HSE06": 0.8, "DD-r²SCAN": 1.31, "HISS": 1.26, "r²SCAN": 0.28}, "distance_between_the_minima_u½Å": {"HSE06": 2.65, "DD-r²SCAN": 3.04, "HISS": 3.23, "r²SCAN": 1.99}, "longest_move_of_an_atom_Å": {"HSE06": 0.27, "DD-r²SCAN": 0.29, "HISS": 0.31, "r²SCAN": 0.17}, "part_of_each_relaxation_energy_from_ions_beyond_the_cell_eV": 0.22, "states": [{"charge": 0, "net_spin_μB": 1, "structure_in_HSE06": "One Mg lies on a 6-fold site of In, with 6 O at 2.09 to 2.17 Å.", "relaxation_is_a_rough_one_from_an_extended_curve_in": "HSE06, DD-r²SCAN and r²SCAN", "relaxation_energy_eV": {"HSE06": 0.82, "DD-r²SCAN": 1.03, "HISS": 1.14, "r²SCAN": 0.47}, "phonon_energy_meV": {"HSE06": 30, "DD-r²SCAN": 29, "HISS": 29, "r²SCAN": 23}, "Huang_Rhys_factor": {"HSE06": 23.0, "DD-r²SCAN": 31.0, "HISS": 35.0, "r²SCAN": 14.0}}, {"charge": -1, "net_spin_μB": 0, "structure_in_HSE06": "One Mg lies on a 6-fold site of In, with 6 O at 2.10 to 2.22 Å.", "relaxation_energy_eV": {"HSE06": 1.42, "DD-r²SCAN": 1.46, "HISS": 1.57, "r²SCAN": 0.88}, "phonon_energy_meV": {"HSE06": 41, "DD-r²SCAN": 38, "HISS": 37, "r²SCAN": 39}, "Huang_Rhys_factor": {"HSE06": 33.0, "DD-r²SCAN": 36.0, "HISS": 39.0, "r²SCAN": 20.0}}], "electron_capture": {"reaction": "Mg_In(0) + e⁻ → Mg_In(-1)", "centre": "neutral", "energy_released_eV": {"HSE06": 1.8, "DD-r²SCAN": 2.21, "HISS": 2.29, "r²SCAN": 1.39}, "barrier_on_the_curves_eV": {"HSE06": 0.02, "DD-r²SCAN": 0.09, "HISS": 0.08, "r²SCAN": 0.04}, "Marcus's_barrier_eV": {"HSE06": 0.1, "DD-r²SCAN": 0.19, "HISS": 0.16, "r²SCAN": 0.19}, "emitted_light_eV": {"HSE06": 0.38, "DD-r²SCAN": 0.75, "HISS": 0.72, "r²SCAN": 0.52}, "its_width_at_0_K_eV": {"DD-r²SCAN": 0.55, "HISS": 0.56}, "absorbed_light_that_frees_the_carrier_eV": {"HISS": 3.43}, "doubts_on_the_cross_section": "In HSE06 the curves cross close to the minimum at which the coupling was taken, where a coupling that is linear in the move vanishes, so the cross-section may be off tenfold or more, mostly by being too small.", "direct_multiphonon_cross_section_at_300_K_cm²": {"HSE06": 2.2e-18, "DD-r²SCAN": 1.1e-18, "HISS": 1.4e-18, "r²SCAN": 2.6e-18}, "its_range_among_the_hybrids_in_decades": 0.3, "in_HSE06": {"coupling_eV_per_u½Å": 0.0055, "coupling_taken_at": "Mg_In(0)", "Sommerfeld_factor_at_300_K": 1.0, "coefficient_at_300_K_cm³_per_s": 5.5e-11, "cross_section_cm²": {"150 K": 2.5e-18, "450 K": 1.9e-18}, "its_activation_energy_near_300_K_eV": -0.01}}, "hole_capture": {"reaction": "Mg_In(-1) + h⁺ → Mg_In(0)", "centre": "attractive", "energy_released_eV": {"HSE06": 0.8, "DD-r²SCAN": 1.31, "HISS": 1.26, "r²SCAN": 0.28}, "barrier_rests_on_an_extended_curve_in": "HSE06, DD-r²SCAN, HISS and r²SCAN", "barrier_on_the_curves_eV": {"HSE06": 0.0, "DD-r²SCAN": 0.03, "HISS": 0.0, "r²SCAN": 0.02}, "Marcus's_barrier_eV": {"HSE06": 0.02, "DD-r²SCAN": 0.0, "HISS": 0.0, "r²SCAN": 0.06}, "emitted_light_eV": {"HISS": 0.11}, "absorbed_light_that_frees_the_carrier_eV": {"HSE06": 2.23, "DD-r²SCAN": 2.77, "HISS": 2.83, "r²SCAN": 1.15}, "doubts_on_the_cross_section": "A value over 8.5e-15 cm² passes what s-wave scattering allows at 300 K, so it only shows that the capture is very fast.", "direct_multiphonon_cross_section_at_300_K_cm²": {"HSE06": 2.3e-13, "DD-r²SCAN": 1.4e-13, "HISS": 2.8e-13, "r²SCAN": 6.8e-14}, "its_range_among_the_hybrids_in_decades": 0.3, "in_HSE06": {"coupling_eV_per_u½Å": 0.011, "coupling_taken_at": "Mg_In(0)", "Sommerfeld_factor_at_300_K": 33.0, "coefficient_at_300_K_cm³_per_s": 1.2e-06, "cross_section_cm²": {"150 K": 5.2e-13, "450 K": 1.3e-13}, "its_activation_energy_near_300_K_eV": -0.03}}, "agreement_between_methods": {"the_level_lies": {"in the gap's lower half": "HSE06, DD-r²SCAN, HISS and r²SCAN"}, "the_lower_barrier_on_the_curves_is": {"neither, within 0.05 eV or both too high": "HSE06 and r²SCAN", "the hole's": "DD-r²SCAN and HISS"}, "the_electron's_capture_is": {"inverted": "HSE06, DD-r²SCAN, HISS and r²SCAN"}, "the_hole's_capture_is": {"not inverted": "HSE06 and r²SCAN", "inverted": "DD-r²SCAN and HISS"}, "range_of_λ_among_the_hybrids_as_percent_of_its_mean": 19}, "atoms_in_HSE06": {"orbital_that_takes_the_carrier": "By Löwdin's projections at x = 0.5 and one k-point, which can make like atoms differ, it has 37% on O1 (mostly p) and 34% on O2 (mostly p), and 4% on the half of the atoms that is furthest from the defect.", "bonds_and_near_distances_that_change_most_Å_from_0_to_-1": ["O1–O2 2.42 → 2.92", "In2–O1 2.519 → 2.195", "In1–O2 2.490 → 2.196", "O3–Mg1 2.133 → 2.219", "O4–Mg1 2.137 → 2.219", "In3–O1 2.228 → 2.160", "O1–In4 2.242 → 2.177"], "columns": "atom | place at x = 0, in Å from the defect's middle | move to x = 1, in Å | moments at x = 0 and 1, in μB | Bader charges likewise", "nearest_atoms": ["Mg1 | 0.00 0.00 0.00 | 0.00 -0.12 0.00 | 0.00 0.00 | 1.76 1.76", "O1 | 0.90 -1.71 0.80 | 0.21 0.07 0.16 | 0.47 0.00 | -1.10 -1.37", "O2 | -0.91 -1.70 -0.81 | -0.19 0.07 -0.15 | 0.42 0.00 | -1.13 -1.37", "O3 | -1.19 1.08 -1.40 | 0.00 0.04 0.00 | 0.01 0.00 | -1.36 -1.37", "O4 | 1.20 1.07 1.41 | -0.01 0.05 0.00 | 0.01 0.00 | -1.36 -1.37", "O5 | -1.56 0.68 1.35 | 0.00 -0.02 0.00 | 0.00 0.00 | -1.36 -1.37", "O6 | 1.57 0.68 -1.34 | -0.01 -0.02 0.00 | 0.00 0.00 | -1.36 -1.37", "In1 | -2.52 -0.40 -2.18 | 0.03 -0.04 0.02 | 0.01 0.00 | 1.95 1.96", "In2 | 2.54 -0.39 2.19 | -0.04 -0.05 -0.03 | 0.01 0.00 | 1.95 1.96", "In3 | 2.51 -3.00 -0.03 | 0.00 0.04 0.03 | 0.00 0.00 | 1.98 1.97", "In4 | 0.31 -3.01 2.53 | 0.04 0.05 -0.02 | 0.00 0.00 | 1.97 1.96"]}, "curves_in_HSE06": {"columns": "x | Q in u½Å | the cell's energy in eV above its own minimum, of Mg_In(0) | of Mg_In(-1). Brackets mark a point that the curve leaves out, as one charge's electrons are changing their state there or before it, and a dash one that wasn't obtained.", "points": ["-1.54 | -4.07 | 1.892 | –", "-1.20 | -3.17 | 1.445 | (4.434)", "-0.84 | -2.22 | 0.640 | (3.706)", "-0.45 | -1.20 | 0.167 | 2.467", "0.00 | 0.00 | 0.000 | 1.202", "0.25 | 0.66 | 0.044 | 0.692", "0.50 | 1.32 | 0.165 | 0.317", "0.75 | 1.99 | 0.338 | 0.082", "1.00 | 2.65 | (0.510) | 0.000", "1.33 | 3.52 | (0.686) | 0.161", "1.63 | 4.31 | – | 0.632", "1.91 | 5.04 | – | 1.440", "2.17 | 5.75 | – | 2.651"]}, "host_crystal": {"primitive_cell_Å": ["5.0785 5.0785 5.0785", "5.0785 -5.0785 -5.0785", "-5.0785 5.0785 -5.0785"], "supercell_matrix": [[-1, 1, 0], [-1, -1, -2], [-1, -2, -1]], "nearest_image_Å": 14.4, "means_over_directions_in_r²SCAN": {"optical_permittivity": 4.31, "static_permittivity": 10.5, "mean_longitudinal_optical_phonon_meV": 70}, "masses_of_one_band_and_valley_in_HSE06": {"electron": {"density_of_states": 0.22, "harmonic_mean": 0.22}, "hole": {"density_of_states": 5.0, "harmonic_mean": 4.4}}}, "notes_on_the_results": {"notes_with_values_in_HSE06_unless_they_name_another_method": ["The search for starts, in HSE06 or r²SCAN, met a state well under its own lowest Mg_In(0), at this charge or another, in which the host had rearranged further or another defect had formed. That state wasn't taken as a start.", "This Mg_In(-1) lies 0.04 eV above the lowest that was found at that charge, which lies on site 1 of In's 2 kinds (6 O at a mean 2.18 Å in the crystal). The level between the two charges' lowest states, which needs a change of site, is at 0.76 eV from the valence band's edge.", "In HISS the carrier changes its orbital on the defect between the minima. The curves keep to one orbital, so barriers beyond that change are less sure."]}, "run_times": ["HSE06 relaxation and search for lower electronic states in our DFT code, 3 runs (160 atoms): 21 to 34 s each on one H100.", "HSE06 in our DFT code: both charges' relaxations, the points of both curves, and the searches for lower electronic states (160 atoms): 216 s on one H100.", "HSE06 relaxation of the perfect supercell, and band edges in the primitive cell, in our DFT code (160 atoms): 18 s on one H200.", "HSE06 electron–phonon couplings with the band edges in our DFT code (160 atoms): 266 s on one H100.", "DD-r²SCAN in our DFT code: both charges' relaxations, the points of both curves, and the searches for lower electronic states (160 atoms): 367 s on one H100.", "DD-r²SCAN relaxation of the perfect supercell, and band edges in the primitive cell, in our DFT code (160 atoms): 17 s on one H100.", "HISS in our DFT code: both charges' relaxations, the points of both curves, and the searches for lower electronic states (160 atoms): 317 s on one H100.", "HISS relaxation of the perfect supercell, and band edges in the primitive cell, in our DFT code (160 atoms): 38 s on one H200.", "r²SCAN in our DFT code: both charges' relaxations, the points of both curves, and the searches for lower electronic states (160 atoms): 1,026 s on 32 vCPUs (AMD EPYC 9755).", "r²SCAN relaxation of the perfect supercell, and band edges in the primitive cell, in our DFT code (160 atoms): 28 s on 32 vCPUs (AMD EPYC)."]}